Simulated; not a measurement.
{"material": "Fddd TiSi₂(111) on P-6m2 NbN(10-11)", "family": "joints between two conductors", "design": {"substrate": "NbN P-6m2", "film": "TiSi2", "fit": 1}, "method": "One abrupt interface between two stoichiometric slabs in vacuum, at 0 K, with the film strained to the substrate. Indices are on the axes of each space group's standard setting. Each crystal was relaxed beforehand in r²SCAN+rVV10 in VASP. The learned potential PET-MAD ranked its faces and endings, and with D3 chose the arrangement, and but for magnetic metals and some other magnets set the film's thinning and inner displacements and each slab's far face, which DFT holds as they are. r²SCAN+rVV10 in our DFT code (PAW, 480 eV, dipole correction) relaxed up to 6 Å on each side of the interface, and the same atoms of each slab alone, for up to three pairs of endings. The values are those of the pair with the highest work of separation less the cost of its two cuts, which is the potential's less what the bare slabs gain in DFT.", "check_against_measurements": {"summary": "The works were compared with published values for 30 pairs. The 6 pairs of solid elements, whose values rest on estimated surface energies, were 0.27 J/m² off (root mean square), but the 24 of a metal on a carbide, nitride or boride, mostly measured as liquid drops and then raised by 28% (the median by which the solid metals' calculated surface energies exceed their liquids' measured surface tensions), were 1.3 J/m² too high on average, and their differences hardly beat predicting none (1.15 against 1.26 J/m²). The work functions of 41 faces, nearly all of elements, were 0.31 eV off, and 0.11 eV too low on average. Works between other compounds, and the distance, are unchecked. About a fifth of the library was added after this comparison: most of its magnets, ordered alloys and semimetals, every crystal of over 24 atoms, and those with Pr, Nd or a noble gas.", "properties": {"work of separation": {"bar": "missed, with an error in a change of 1.18 J/m², against a bar of 0.45 and 1.44 for predicting no change", "least_change_taken_as_resolved": "1.45 J/m²"}, "contact potential": {"bar": "missed, with an error in a change of 0.41 eV, against a bar of 0.30 and 0.82 for predicting no change", "least_change_taken_as_resolved": "0.45 eV"}}}, "warnings": ["Nothing tests how far the two crystals would react in time, or whether this interface could be grown. Other faces, endings or oxygen contents can give very different values."], "substrate": {"formula": "NbN", "space_group": "P-6m2", "lattice_lengths_A": [2.948, 2.948, 2.873], "face": "(10-11)", "cells_in_the_ending": 1, "outer_planes_before_relaxing": "Nb, N at 0.3 Å, Nb at 1.9 Å, N at 2.2 Å", "on_the_relaxed_bare_face": "each element's outermost atom lies at a depth of 0.0 Å for Nb and 0.3 Å for N", "bare_work_function_eV": 3.64}, "film": {"formula": "TiSi2", "space_group": "Fddd", "lattice_lengths_A": [4.777, 8.226, 8.508], "face": "(111)", "cells_in_the_ending": 1, "outer_planes_before_relaxing": "Si, Si at 0.9 Å, Ti at 1.3 Å, Ti at 2.2 Å (the cut goes through a plane of Si₂, and leaves it partly filled, with Si)", "on_the_relaxed_bare_face": "each element's outermost atom lies at a depth of 0.0 Å for Si and 0.9 Å for Ti", "note": "The lattice lengths are the unstrained crystal's, and the bare levels the strained film's.", "bare_work_function_eV": 4.58}, "fit": "2 cells of TiSi₂(111) on 4 of NbN(10-11), with [01-1] along [1-210], in 45.3 Å² and 104 atoms; the film is strained by +1.9% and −1.1% in the plane and +0.2% along its normal", "values": {"work_of_separation_J_per_m2": 3.08, "shortest_distance_across_A": 1.9, "contact_potential_eV": 0.94}, "standard_errors": {}, "definitions": {"work_of_separation_J_per_m2": "The energy to part the interface into two relaxed slabs, with the film still strained.", "shortest_distance_across_A": "The shortest distance between an atom of the substrate and one of the film.", "contact_potential_eV": "The film's work function less the substrate's, on the bare faces that join."}, "search": ["the learned potential PET-MAD, with D3's dispersion, relaxed 32 placings, and has a work of separation of 3.55 J/m² for this one", "NbN ends, before relaxing and in one cell of its face, in Nb, N at 0.3 Å, Nb at 1.9 Å, N at 2.2 Å", "TiSi₂ ends, before relaxing and in one cell of its face, in Si, Si at 0.9 Å, Ti at 1.3 Å, Ti at 2.2 Å (the cut goes through a plane of Si₂, and leaves it partly filled, with Si)"], "other_endings": [], "bonding": "shortest distance across 1.90 Å (Si–N, the film's atom first); contacts within 1.17 times their covalent radii and 0.7 Å of both atoms' shortest: Si–N 4.4 per nm² at 1.90–1.93 Å, Si–Nb 11.0 per nm² at 2.69–3.21 Å, Ti–Nb 6.6 per nm² at 2.76–3.10 Å", "structure": {"cell_A": [[-5.896, 0.0, 0.0], [0.0, -7.687, 0.0], [0.0, 0.0, 40.32]], "symbols": "N Nb N Nb N Nb N Nb N Nb N Nb N Nb N Nb N Nb N Nb N Nb N Nb N Nb N Nb N Nb N Nb N Nb N Nb N Nb N Nb N Nb N Nb N Nb N Nb N Nb N Nb N Nb N Nb Si Si Ti Ti Si Si Si Si Ti Ti Si Si Si Si Ti Ti Si Si Si Si Ti Ti Si Si Si Si Ti Ti Si Si Si Si Ti Ti Si Si Si Si Ti Ti Si Si Si Si Ti Ti Si Si", "substrate_atoms": 56, "positions_from_the_learned_potential_A": [[-1.47, -0.96, 6.57], [-2.94, -2.44, 6.81], [-1.47, -3.0, 8.39], [-1.47, -0.81, 8.69], [-2.95, -1.31, 10.3], [-1.47, -2.94, 10.62], [-2.95, -3.45, 12.21], [-2.95, -1.24, 12.53], [-1.48, -1.75, 14.1], [-2.95, -3.4, 14.43], [-2.95, -0.03, 16.04], [-1.47, -1.68, 16.31], [-2.94, -2.18, 17.77], [-4.44, -3.78, 18.29], [-5.9, -4.8, 6.57], [-1.47, -6.28, 6.81], [-5.9, -6.84, 8.39], [-5.89, -4.65, 8.69], [-1.47, -5.15, 10.3], [-5.9, -6.78, 10.62], [-1.47, -7.29, 12.21], [-1.47, -5.09, 12.53], [-0.0, -5.59, 14.13], [-1.47, -7.22, 14.45], [-1.48, -3.9, 16.03], [-0.01, -5.53, 16.41], [-1.5, -5.97, 17.97], [-2.92, -0.1, 18.32], [-4.42, -0.96, 6.57], [-5.89, -2.44, 6.81], [-4.42, -3.0, 8.39], [-4.42, -0.81, 8.69], [-5.9, -1.31, 10.3], [-4.42, -2.94, 10.62], [-0.0, -3.45, 12.21], [-5.9, -1.24, 12.53], [-4.42, -1.75, 14.1], [-0.0, -3.4, 14.44], [-0.0, -0.02, 16.02], [-4.41, -1.69, 16.31], [-5.89, -2.2, 17.75], [-1.48, -3.74, 18.32], [-2.95, -4.8, 6.57], [-4.42, -6.28, 6.81], [-2.95, -6.84, 8.39], [-2.95, -4.65, 8.69], [-4.42, -5.15, 10.3], [-2.95, -6.78, 10.62], [-4.42, -7.29, 12.21], [-4.42, -5.09, 12.53], [-2.95, -5.59, 14.13], [-4.43, -7.22, 14.45], [-4.42, -3.9, 16.03], [-2.96, -5.53, 16.41], [-4.42, -6.02, 18.0], [-5.87, -0.13, 18.3], [-0.99, -3.64, 33.75], [-1.61, -7.35, 33.2], [-5.63, -5.8, 32.85], [-2.77, -5.08, 32.06], [-3.69, -7.44, 31.43], [-0.8, -6.66, 30.72], [-4.77, -5.09, 30.43], [-1.92, -4.34, 29.46], [-2.82, -6.68, 29.15], [-5.83, -5.93, 28.25], [-3.84, -4.41, 27.92], [-3.86, -7.49, 27.0], [-1.94, -5.92, 26.7], [-4.91, -5.16, 25.77], [-2.92, -3.64, 25.45], [-2.97, -6.73, 24.56], [-0.96, -5.22, 24.24], [-3.99, -4.47, 23.24], [-4.95, -6.73, 23.01], [-2.08, -5.94, 22.25], [-3.01, -0.63, 21.76], [-3.1, -3.75, 20.86], [-4.29, -5.97, 19.91], [-1.76, -5.91, 19.83], [-3.94, -7.49, 33.75], [-4.56, -3.51, 33.2], [-2.68, -1.95, 32.85], [-5.71, -1.24, 32.06], [-0.75, -3.6, 31.43], [-3.75, -2.82, 30.72], [-1.82, -1.25, 30.43], [-4.87, -0.5, 29.46], [-5.77, -2.83, 29.15], [-2.88, -2.08, 28.25], [-0.89, -0.57, 27.92], [-0.92, -3.65, 27.0], [-4.89, -2.08, 26.7], [-1.96, -1.31, 25.77], [-5.87, -7.48, 25.45], [-0.03, -2.9, 24.55], [-3.89, -1.4, 24.21], [-1.01, -0.64, 23.32], [-2.03, -2.9, 22.97], [-5.1, -2.14, 22.2], [-0.08, -4.52, 21.5], [-0.19, -7.56, 21.0], [-1.21, -2.08, 20.49], [-4.42, -1.68, 19.95]], "relaxed_positions_A": [[-1.47, -0.96, 6.57], [-2.94, -2.44, 6.81], [-1.47, -3.0, 8.39], [-1.47, -0.81, 8.69], [-2.95, -1.31, 10.3], [-1.47, -2.94, 10.62], [-2.95, -3.45, 12.21], [-2.95, -1.24, 12.53], [-1.47, -1.75, 14.1], [-2.94, -3.41, 14.42], [-2.94, -0.03, 16.03], [-1.46, -1.7, 16.3], [-2.93, -2.18, 17.75], [-4.43, -3.78, 18.28], [-5.9, -4.8, 6.57], [-1.47, -6.28, 6.81], [-5.9, -6.84, 8.39], [-5.89, -4.65, 8.69], [-1.47, -5.15, 10.3], [-5.9, -6.78, 10.62], [-1.47, -7.29, 12.21], [-1.47, -5.09, 12.53], [0.0, -5.6, 14.13], [-1.47, -7.22, 14.44], [-1.47, -3.91, 16.02], [-0.0, -5.54, 16.39], [-1.49, -5.98, 17.95], [-2.87, -0.11, 18.3], [-4.42, -0.96, 6.57], [-5.89, -2.44, 6.81], [-4.42, -3.0, 8.39], [-4.42, -0.81, 8.69], [-5.9, -1.31, 10.3], [-4.42, -2.94, 10.62], [0.0, -3.45, 12.21], [-5.9, -1.24, 12.53], [-4.42, -1.75, 14.1], [0.0, -3.41, 14.43], [0.01, -0.03, 16.0], [-4.4, -1.7, 16.3], [-5.87, -2.21, 17.74], [-1.47, -3.74, 18.3], [-2.95, -4.8, 6.57], [-4.42, -6.28, 6.81], [-2.95, -6.84, 8.39], [-2.95, -4.65, 8.69], [-4.42, -5.15, 10.3], [-2.95, -6.78, 10.62], [-4.42, -7.29, 12.21], [-4.42, -5.09, 12.53], [-2.94, -5.6, 14.13], [-4.42, -7.22, 14.44], [-4.41, -3.91, 16.02], [-2.94, -5.53, 16.39], [-4.42, -6.05, 18.0], [-5.84, -0.14, 18.28], [-1.06, -3.61, 33.83], [-1.69, -7.32, 33.28], [-5.7, -5.76, 32.93], [-2.84, -5.04, 32.13], [-3.77, -7.4, 31.5], [-0.87, -6.62, 30.8], [-4.84, -5.06, 30.5], [-1.99, -4.31, 29.54], [-2.89, -6.64, 29.22], [-5.9, -5.89, 28.32], [-3.91, -4.37, 27.99], [-3.93, -7.45, 27.08], [-2.01, -5.88, 26.77], [-4.98, -5.12, 25.85], [-2.99, -3.6, 25.53], [-3.04, -6.7, 24.61], [-1.04, -5.16, 24.28], [-4.08, -4.42, 23.3], [-5.02, -6.68, 23.04], [-2.14, -5.9, 22.26], [-3.08, -0.54, 21.81], [-3.15, -3.75, 20.89], [-4.38, -5.97, 19.93], [-1.77, -5.88, 19.83], [-4.01, -7.45, 33.83], [-4.63, -3.47, 33.28], [-2.75, -1.92, 32.93], [-5.78, -1.2, 32.13], [-0.82, -3.56, 31.5], [-3.82, -2.78, 30.8], [-1.9, -1.21, 30.5], [-4.94, -0.46, 29.54], [-5.84, -2.8, 29.22], [-2.95, -2.05, 28.32], [-0.96, -0.53, 27.99], [-0.99, -3.61, 27.08], [-4.96, -2.04, 26.77], [-2.04, -1.28, 25.85], [-5.94, -7.44, 25.53], [-0.1, -2.85, 24.62], [-3.99, -1.35, 24.25], [-1.08, -0.6, 23.38], [-2.08, -2.86, 23.01], [-5.15, -2.11, 22.18], [-0.17, -4.45, 21.51], [-0.26, -7.54, 21.01], [-1.3, -2.04, 20.5], [-4.34, -1.65, 19.94]], "largest_force_eV_per_A": 0.041}, "run_times": ["structure search with the learned potential PET-MAD and D3 (104 atoms): 106 s on 16 vCPUs (Intel Xeon).", "r²SCAN+rVV10 relaxation of a slab in our DFT code, 3 runs (48 to 104 atoms): 75 to 174 s each on 16 vCPUs (AMD EPYC, Intel Xeon).", "r²SCAN+rVV10 single point of a slab in our DFT code, 3 runs (48 to 104 atoms): 24 to 118 s each on 16 vCPUs (AMD EPYC)."]}